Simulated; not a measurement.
{"formula": "HfNb5Mo4", "space_group": "P4/mmm", "property": "Bader charges", "method": {"name": "r²SCAN, with Bader's analysis of the density", "program": "our DFT code", "known_error": "In our tests on over 100 crystals, our DFT code's and VASP's mean charges of an element differed by 0.01 e in the median, and by about 0.3 e at most, in perchlorates, where our DFT code's match a calculation with all the electrons."}, "notes": ["Sites are numbered by element in the order of the structure's list, and are given only where an element's atoms differ by 0.05 e or more.", "A Bader charge is not an oxidation state: in a salt it's usually smaller, and in an alloy it also counts how the atoms share the space.", "Our own script averages the atoms' charges, and gives any maximum of the density on a bond between two like atoms of a non-metal or metalloid to those atoms.", "Electrons between the atoms, as in an electride, count as an atom's unless the density has a maximum there.", "The values leave out spin–orbit coupling."], "values": {"mean_charges_e": {"Hf": 0.6, "Nb": 0.36, "Mo": -0.6}, "charges_of_unlike_sites_e": {"Nb1": 0.59, "Nb2": 0.02, "Nb3": 0.59}, "mean_basin_volumes_Å3": {"Hf": 17.6, "Nb": 16.3, "Mo": 18.5}}, "structure": {"cell": {"a": 3.236, "c": 16.535}, "sites": [["Hf", "1a", 0, 0, 0], ["Nb", "1d", 0.5, 0.5, 0.5], ["Nb", "2h", 0.5, 0.5, 0.1161], ["Nb", "2h", 0.5, 0.5, 0.3066], ["Mo", "2g", 0, 0, 0.2074], ["Mo", "2g", 0, 0, 0.4033]], "relaxed_in": "r²SCAN", "starting_structure": "a calculated one from the Alexandria database"}, "ground_state": {"method": "r²SCAN", "program": "our DFT code", "energy_above_hull_meV_per_atom": 38, "magnetic_order": "none"}, "run_times": {"this_property": ["Our DFT code, r²SCAN single point with Bader charges (10 atoms, 484 k-points): 36 s on 4 vCPUs (AMD EPYC)."]}}